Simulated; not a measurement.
{"formula": "CuMg14NiO16", "space_group": "P4/mmm", "property": "band gap and magnetic moments under pressure", "method": {"name": "r²SCAN+U (U = 2.4 eV on Ni), from cells of slightly less and more volume with the shape and atoms relaxed, at 0 K", "program": "dft", "known_error": "In our tests of r²SCAN on nine mostly stiff crystals without moments, the gap's dE/d ln V was on average 1.0 eV from the measured one and its dE/dP 7 meV per GPa, though a soft crystal's error per GPa can be many times that, and those tests say nothing of a magnet's slopes."}, "notes": ["The remaining notes are on the crystal's structure and ground state.", "r²SCAN binds monovalent Cu in oxides too weakly against divalent Cu and the metal, by about 0.1 eV for each Cu atom in our test against measurement. So it makes Cu₂O unstable against CuO and Cu, though the real one is stable.", "r²SCAN+U can choose the wrong magnetic order, or give one to a crystal that really has none."], "caution": "The crystal's structure or ground state is in some doubt; see the notes after the results.", "values": {"gap_slope_with_pressure_meV_per_GPa": -6.5, "gap_slope_with_log_volume_eV": 1.1, "least_direct_gap_slope_with_log_volume_eV": null, "log_moment_slope_with_log_volume": 0.07, "hydrostatic_bulk_modulus_GPa": 170}, "structure": {"cell": {"a": 8.416, "c": 4.196}, "sites": [["Cu", "1a", 0, 0, 0], ["Mg", "2f", 0, 0.5, 0], ["Mg", "4j", 0.25, 0.25, 0], ["Mg", "4m", 0.2496, 0, 0.5], ["Mg", "4o", 0.251, 0.5, 0.5], ["Ni", "1c", 0.5, 0.5, 0], ["O", "1b", 0, 0, 0.5], ["O", "1d", 0.5, 0.5, 0.5], ["O", "2e", 0, 0.5, 0.5], ["O", "4k", 0.2498, 0.2498, 0.5], ["O", "4l", 0.2527, 0, 0], ["O", "4n", 0.2491, 0.5, 0]], "relaxed_in": "r²SCAN+U (U = 2.4 eV on Ni)", "starting_structure": "a calculated one from the Materials Project"}, "ground_state": {"method": "r²SCAN+U", "program": "dft", "energy_above_hull_meV_per_atom": 17, "band_gap_eV": 0.5, "magnetic_order": "antiferromagnetic"}, "notes_on_the_results": {"notes": ["With 2% less and more volume (steps of 0.02 in ln V), and the shape and atoms relaxed, in the same magnetic order, the pressure changes by +3.54 and −3.25 GPa, which is a bulk modulus of 170 GPa. Each 1% of volume changes a by 0.34% and c by 0.32%.", "The r²SCAN+U gap changes by −21 meV when squeezed and by +23 meV when stretched, so dE/d ln V is 1.10 eV and dE/dP is −6.5 meV per GPa.", "The least direct gap is given no slope, since the cell folds the bands of a smaller one.", "The integral of the spin density's size, which is 0.09 μB per atom, changes by −0.14% when squeezed and by +0.12% when stretched, so d ln m/d ln V is 0.07.", "The remaining notes are on the crystal's structure and ground state.", "A distortion to a lower symmetry strains the crystal by up to 0.8% and shifts atoms by up to 0.07 Å, which is averaged out in the structure that is given.", "The crystal has moments on Cu, which has no U, and in our tests on such compounds the gap in r²SCAN+U was typically a third of HSE06's."]}, "run_times": {"this_property": ["r²SCAN+U relaxation in a fixed cell, 6 runs (64 atoms, 96 k-points, spin-polarised): from 56 s (2 steps) to 1.7 min (4 steps) on 16 vCPUs (AMD EPYC), summing to 7.8 min.", "r²SCAN+U single point with band energies, 3 runs (64 atoms, 96 k-points, bands at 41 k-points, spin-polarised): 89 s to 1.8 min each on 16 vCPUs (AMD EPYC), summing to 4.8 min.", "Together these used 3.4 vCPU-hours."]}}